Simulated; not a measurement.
{"formula": "CsYSeS", "space_group": "P-3m1", "property": "effective masses", "method": {"name": "r²SCAN+rVV10 without spin–orbit coupling or phonons, as the bare bands' conductivity masses, averaged over each edge's carriers at 300 K", "program": "The DFT code and BoltzTraP2 26.3.1", "known_error": "In our tests against HSE06 with spin–orbit coupling, r²SCAN's mean masses were 8% off for the electrons of 12 semiconductors and 13% off for the holes of nine, which were mostly too light."}, "notes": ["A carrier's mass is the harmonic mean over directions.", "The distance to the next band is the least at one k-point, among the states within 0.1 eV of the edge.", "Spin–orbit coupling splits a degenerate valence top, and can make the holes' density-of-states mass lighter.", "Values are capped at 50 mₑ. A heavier mass is only rough, and the interpolation's noise can make it far too light.", "The remaining notes are on the crystal's structure and ground state.", "The gap in r²SCAN+rVV10 is typically 20 to 30% too narrow, by our tests."], "structure": {"cell": {"a": 4.135, "c": 16.308}, "sites": [["Cs", "2d", "1/3", "2/3", 0.2428], ["Y", "1a", 0, 0, 0], ["Y", "1b", 0, 0, 0.5], ["Se", "2d", "1/3", "2/3", 0.5973], ["S", "2d", "1/3", "2/3", 0.9117]], "relaxed_in": "r²SCAN+rVV10", "starting_structure": "a calculated one from the Open Quantum Materials Database"}, "values": {"electron_mass_mₑ": 0.51, "electron_masses_by_direction_mₑ": {"in the ab plane": 0.48, "along c": 0.56}, "electron_density_of_states_mass_mₑ": 1.2, "effective_density_of_conduction_states_at_300_K_per_cm3": 3.2e+19, "conduction_bottom_at": "M", "distance_to_the_next_conduction_band_eV": 0.29, "hole_mass_mₑ": 0.88, "hole_masses_by_direction_mₑ": {"in the ab plane": 0.59, "along c": "over 50"}, "hole_density_of_states_mass_mₑ": 2.1, "effective_density_of_valence_states_at_300_K_per_cm3": 7.6e+19, "valence_top_at": "Γ", "distance_to_the_next_valence_band_eV": 0.0}, "ground_state": {"method": "r²SCAN+rVV10", "program": "dft", "energy_above_hull_meV_per_atom": 4, "magnetic_order": "none"}, "notes_on_the_results": {"notes": ["Holes, whose edge lies at Γ: 0.59 mₑ in the ab plane and 9100 along c, with a harmonic mean of 0.88. Their density-of-states mass, with all bands and valleys, is 2.10 mₑ. Two bands meet at the edge, to within 5 meV."]}, "run_times": {"this_property": ["r²SCAN+rVV10 single point with band energies, 3 runs (8 atoms, 72 k-points): from 8 s (bands at 1 k-point) to 16 s (bands at 67 k-points) on 4 vCPUs (Intel Xeon), summing to 37 s.", "r²SCAN+rVV10 single point with band energies, 4 runs (8 atoms, 72 k-points): from 8 s (bands at 235 k-points) to 17 s (bands at 320 k-points) on 16 vCPUs (Intel Xeon), summing to 54 s.", "BoltzTraP2, band interpolation and Boltzmann transport (8 atoms, 5 bands, 443 irreducible k-points): 27 s on 4 vCPUs (Intel Xeon).", "Together these used 19 vCPU-minutes."]}}